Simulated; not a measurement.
{"formula": "Pd4AuSe", "space_group": "C2/c", "property": "plasma frequency and Fermi velocity", "method": {"name": "r²SCAN", "program": "The DFT code and BoltzTraP2 26.3.1", "known_error": "In our tests on 28 metals, its plasma frequencies missed the measured ones by 13% in the median and were mostly too high, most of all in the magnets Fe and FeSn, at 1.7 and 2.6 times the measured."}, "notes": ["BoltzTraP2 interpolated the bands from 2353 irreducible k-points. The sums over the Fermi surface are at 300 K, without spin–orbit coupling. The plasma frequency is Drude's, unscreened. All electrons are taken to have one mean free path λ, which isn't calculated. Correlations that make electrons heavier are left out."], "values": {"plasma_frequency_eV": 3.7, "rms_fermi_velocity_1e5_m_per_s": 3.92, "resistivity_times_mean_free_path_1e-16_ohm_m2": 15.1, "lowest_plasma_frequency_eV": 3.41, "highest_plasma_frequency_eV": 4.14, "resistivity_times_mean_free_path_along_best_axis_1e-16_ohm_m2": 13.3, "resistivity_times_mean_free_path_along_worst_axis_1e-16_ohm_m2": 16.4}, "structure": {"cell": {"a": 14.102, "b": 5.287, "c": 5.43, "beta": 99.1}, "sites": [["Pd", "8f", 0.0824, 0.0936, 0.9323], ["Pd", "8f", 0.1672, 0.3621, 0.5777], ["Au", "4e", 0, 0.408, 0.25], ["Se", "4c", 0.25, 0.25, 0]], "relaxed_in": "r²SCAN", "starting_structure": "a calculated one from the Alexandria database"}, "ground_state": {"method": "r²SCAN", "program": "dft", "energy_above_hull_meV_per_atom": 94, "magnetic_order": "none"}, "notes_on_the_results": {"notes": ["The plasma frequency is 4.14 eV at 3° from the normal to the bc plane, 3.50 along b and 3.41 at 3° from c, with a root mean square of 3.70. On their own k-mesh, these sums have 0.57 states per eV and atom at the Fermi level.", "The resistivity times λ is 13.3 × 10⁻¹⁶ Ω m² at 3° from the normal to the bc plane, 16.1 along b and 16.4 at 3° from c, with a harmonic mean of 15.1."]}, "run_times": {"this_property": ["r²SCAN single point with band energies, 9 runs (12 atoms, 240 k-points): from 10 s (bands at 112 k-points) to 1.8 min (bands at 845 k-points) on 16 vCPUs, summing to 7.9 min.", "BoltzTraP2, band interpolation and Boltzmann transport, 4 runs (12 atoms, 7 bands): from 3 s (112 irreducible k-points) to 21 s (2,353 irreducible k-points) on 4 vCPUs (Intel Xeon), summing to 33 s.", "Together these used 2.1 vCPU-hours."]}}